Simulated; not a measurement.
{"formula": "RbSn2VBr8", "space_group": "P-1", "property": "Bader charges", "method": {"name": "r²SCAN+U+rVV10 (U = 1 eV on V), with Bader's analysis of the density", "program": "our DFT code", "known_error": "In our tests on over 100 crystals, our DFT code's and VASP's mean charges of an element differed by 0.01 e in the median, and by about 0.3 e at most, in perchlorates, where our DFT code's match a calculation with all the electrons."}, "notes": ["A Bader charge is not an oxidation state: in a salt it's usually smaller, and in an alloy it also counts how the atoms share the space.", "Our own script averages the atoms' charges, and gives any maximum of the density on a bond between two like atoms of a non-metal or metalloid to those atoms.", "The values leave out spin–orbit coupling.", "The remaining notes are on the crystal's structure and ground state.", "In our tests on five chlorides and bromides, the gap in r²SCAN with a U was up to 1.5 eV too narrow.", "r²SCAN+U+rVV10 can choose the wrong magnetic order, or give one to a crystal that really has none."], "caution": "The crystal's structure or ground state is in some doubt; see the notes after the results.", "structure": {"cell": {"a": 7.285, "b": 6.731, "c": 8.269, "alpha": 106.44, "beta": 90.39, "gamma": 89.8}, "sites": [["Rb", "1a", 0, 0, 0], ["Sn", "2i", 0.4408, 0.4802, 0.7366], ["V", "1g", 0, 0.5, 0.5], ["Br", "2i", 0.0648, 0.3901, 0.7738], ["Br", "2i", 0.2446, 0.2485, 0.352], ["Br", "2i", 0.2404, 0.7823, 0.5976], ["Br", "2i", 0.5734, 0.2294, 0.9578]], "relaxed_in": "r²SCAN+U+rVV10 (U = 1 eV on V)", "starting_structure": "a calculated one from the Alexandria database"}, "values": {"mean_charges_e": {"Rb": 0.87, "Sn": 1.19, "V": 1.62, "Br": -0.61}, "mean_basin_volumes_Å3": {"Rb": 29.2, "Sn": 24.7, "V": 10.3, "Br": 37.2}}, "ground_state": {"method": "r²SCAN+U+rVV10", "program": "our DFT code", "energy_above_hull_meV_per_atom": 40, "magnetic_order": "ferromagnetic", "kind_of_order_is_decided_in_this_method": false}, "notes_on_the_results": {"notes": ["The remaining notes are on the crystal's structure and ground state.", "The crystal's relaxation moved far from the starting structure.", "The magnetic order is undecided, since the lowest states are too close to rank with confidence.", "The gap depends on the order: in r²SCAN+U+rVV10 and on the same k-points, another state, with opposed spins and no net moment, has a gap that is 0.06 eV wider."]}, "run_times": {"this_property": ["Our DFT code, r²SCAN+U+rVV10 single point with Bader charges (12 atoms, 120 k-points, spin-polarised): 74 s on 16 vCPUs (Intel Xeon)."]}}